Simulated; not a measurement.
{"formula": "NaNiCo3O8", "space_group": "C2/m", "property": "refractive index and optical absorption", "method": {"name": "r²SCAN+U by independent particles, moved to HSE06's gap, without excitons, local fields, phonons or spin–orbit coupling", "program": "dft", "known_error": "We have no test on magnets, and in our tests on 54 other crystals with direct gaps over 1.2 eV, it missed the refractive index measured below the gap by 3% on average."}, "notes": ["In a magnet one shift for all transitions is crude, and those within an ion's own shell, which colour many such crystals, are missing.", "The onsets share the error of HSE06's gap. In our tests on 44 magnetic insulators of 3d metals, HSE06 missed the measured gap, mostly an edge of absorption, by 0.7 eV on average, and was usually too wide.", "Coordinates of k are in the reciprocal axes of the conventional cell.", "The remaining notes are on the crystal's structure and ground state.", "In our tests on oxides, the gap in r²SCAN with a U missed measured ones by 0.5 eV on average, and was about as often too wide as too narrow.", "r²SCAN+U can choose the wrong magnetic order, or give one to a crystal that really has none."], "caution": "Some of these results are doubtful; see the notes after them.", "values": {"refractive_index_at_long_wavelengths": 2.46, "electronic_permittivity": 6.05, "refractive_index_at_589_nm": 2.73, "refractive_index_at_589_nm_by_polarisation": {"perpendicular to the ab plane": 2.2, "along b": 2.95, "along a": 2.98}, "birefringence_at_long_wavelengths": 0.579, "birefringence_at_589_nm": 0.786, "abbe_number": null, "onset_of_direct_absorption_at_1_per_μm_eV": 2.67, "onset_above_band_gap_eV": 0.06, "onset_of_direct_absorption_at_10_per_μm_eV": 2.77, "direct_absorption_at_589_nm_per_μm": 0, "efficiency_of_an_ideal_solar_cell_0.5_μm_thick_by_direct_absorption_percent": 9.0}, "structure": {"cell": {"a": 9.675, "b": 5.59, "c": 6.435, "beta": 119.07}, "sites": [["Na", "2a", 0, 0, 0], ["Ni", "2c", 0, 0, 0.5], ["Co", "2d", 0, 0.5, 0.5], ["Co", "4f", 0.25, 0.25, 0.5], ["O", "4i", 0.2202, 0, 0.6689], ["O", "4i", 0.2758, 0, 0.3306], ["O", "8j", 0.0293, 0.2454, 0.3296]], "relaxed_in": "r²SCAN+U (U = 2.4 eV on Ni and 2.3 eV on Co)", "starting_structure": "a calculated one, made by putting other elements into a structure from the Materials Project or the Crystallography Open Database and relaxing it with the learned potential PET-OMat"}, "ground_state": {"method": "r²SCAN+U", "program": "dft", "energy_above_hull_meV_per_atom": 51, "magnetic_order": "antiferromagnetic"}, "notes_on_the_results": {"notes": ["Every transition is moved up by 1.00 eV, which makes the least direct gap 2.67 eV, as in HSE06. The band gap in HSE06 is 2.62 eV, and without phonons nothing is absorbed between the two.", "The transition across r²SCAN+U's least direct gap, at the zone-boundary point k = (1, 0, 0), is weak: its Kane energy 2|p|²/m is 0.23 eV, as a mean over polarisations. The first transition at that point whose mean Kane energy is 1 eV or more lies 0.89 eV higher. But absorption is strong just above that gap, so the transition across the least direct gap doesn't describe the edge.", "The polarisations' onsets lie close together: their spread, from where one reaches 1 per μm to where all do, is 0.07 eV.", "Up to 10 eV, the mean ε₂, smoothed by 0.1 eV, has peaks of 8.8 at 3.7 eV and 8.1 at 5.1 eV.", "The mean index rises by 0.3475 from 656 to 486 nm, for an Abbe number of 5.0, which doesn't count, since the crystal absorbs at or near those wavelengths.", "Sunlight (AM1.5G) offers 4.9 mA/cm² above the band gap of 2.62 eV, of which a film 500 nm thick on a mirror, with no reflection at its front, absorbs 4.2 by direct transitions. With only the radiative loss of a perfect absorber with that gap, a film's efficiency would be 9.0%.", "If this gap lies between the filled and the empty d levels of Ni, HSE06 may overstate it, since in pyrite it sets such levels over 1 eV farther apart than GW does (Zhang and Jiang, 2021, Front. Chem. 9, 747972). The onsets would then be too high, and the index too low."]}, "run_times": {"this_property": ["HSE06 single point with band energies (13 atoms, 48 k-points, bands at 5 k-points, spin-polarised): 88 s on 16 vCPUs (Intel Xeon).", "r²SCAN+U single point with independent-particle optics (13 atoms, 240 k-points, 120-point k-mesh for the optics, 119 bands, k·p interpolation between the k-points, spin-polarised): 34 s on 16 vCPUs (AMD EPYC).", "r²SCAN+U single point with independent-particle optics (13 atoms, 240 k-points, 1 k-point for the optics, 39 empty bands, spin-polarised): 50 s on 16 vCPUs (AMD EPYC).", "Together these used 46 vCPU-minutes."]}}